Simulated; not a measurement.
{"material": "amorphous Si₃N₄", "defect": "Ta in place of Si", "method": "These results are calculated by density functional theory, in the hybrid HSE06 unless a key names another functional. The film is modelled by 6 periodic cells, with no surface, which were chosen from 32 for a low energy, a wide gap and few dangling bonds. First learned NEP potentials quenched them from the melt at about 20 K/ps and a chosen density, with springs against gas molecules, and the learned PET-MAD-S 1.6 annealed those. r²SCAN then aged each by keeping whichever of over 100 local disturbances lowered it, and r²SCAN+rVV10 relaxed it to zero stress. Plain r²SCAN then relaxed its atoms once more. Each site is a random Si atom of a cell. The film only relaxes about the defect, and isn't melted or annealed with it, so an impurity that was there during growth may be bonded otherwise. Our plane-wave PAW DFT code relaxed each charge at fixed volume and spin, first in r²SCAN (500 eV) from distorted starts and from the neighbouring charges' structures, and then in HSE06 (450 eV) from the best of those, at Γ. Spin–orbit coupling and zero-point motion are left out. Charged cells have Kumagai and Oba's correction, and vertical levels that of Gake et al., both in our own code, with the film's dielectric constants from perturbation theory in r²SCAN, at Γ in one to three of its cells.", "known_error": "In our tests, mostly on vacancies, H and main-group guests in oxides and nitrides, a site's thermodynamic level in HSE06 moved by 0.05 eV in VASP at the same structures (root mean square), by 0.2 in a cell four times as large, and by 0.2 with 60% more starts, which moved a mean of six sites by 0.1. Most hardly moved, and a few by 1 eV or more. Those starts moved HSE06's vertical levels by 0.4 eV, and formation energies in both HSE06 and r²SCAN by 0.2, apart from two sites in Si₃N₄. Where we compared them, HSE06's gaps of such cells lay from about 1.5 eV under measured ones (SiO₂ and AlN) to about 1 over (Nb₂O₅), so whether a level near an edge is in a real film's gap isn't settled.", "check_against_measurements": "We found no measured level of an identified defect in an amorphous nitride. In HSE06, eleven vertical levels in amorphous oxides were 0.9 eV from measured absorption, photoemission and detrapping energies (root mean square), which misses our bar of 0.6, though an absorption also has the attraction that these leave out. The error in a change was 1.2 eV, against 2.1 for predicting none. HSE06's thermodynamic levels in two silicate glasses failed against redox potentials in melts: under 80% of pairs were in order, and changes were worse than predicting none. A melt compensates each charge and these cells don't, and the errors follow the defect's charge, by about 1 eV for each unit.", "definitions": "A level is the Fermi level at which two relaxed charges are equal in energy, whatever barrier lies between them. A vertical level keeps the atoms of its first charge, and has no attraction between electron and hole. Each method's edges are its own highest filled and lowest empty levels of the same cell with nothing added. They can be tail states, and they and the film's own traps can lie on the miscoordinated atoms that a fast quench leaves. U is the level at which a charge gains an electron less that at which it loses one. It is given only at sites where every carrier is on or beside the defect, and the spin on the Ta changes in both steps with no bond between anions made or broken, so its mean needn't be the difference of the mean levels. A carrier counts as spread if under about half of it lies in a sphere of 15 atoms' volume. So small a cell can't hold a shallow, hydrogen-like state. A state with no unpaired electron is spin-restricted. Each method has its own state of each charge, which is the lowest that it found, except that one with a spread carrier has to be 0.7 eV lower to count, and one with a carrier trapped elsewhere 0.5 eV. Charges that weren't tried can be lower, as the film itself can trap further carriers. A bond is any contact within 0.45 Å of the covalent radii's sum that no third atom bridges at over 80°. Formation energies have the Fermi level at the method's own valence edge, and exchange atoms with bcc Ta and Si. They leave out what the glass itself gained, where undoing the defect shows a gain. If the Ta held all the change, its formal valence would be the charge plus 4. An atom's spin or share is that in its Voronoi cell.", "charges_tried": ["+1", "0", "−1"], "site": "5 of 6", "place_angstrom": [7.14, 9.31, 4.81], "bonds_of_the_Si_that_was_there_in_r2scan": "N at 1.65, N at 1.77, N at 1.78, N at 1.92 Å", "the_host_cells_atoms_by_number_of_bonds_in_r2scan": {"N": {"3": 62, "4": 2}, "Si": {"4": 46, "5": 2}}, "structure_before_relaxing_made_from_the_r2scan_host": {"lattice_angstrom": [[10.525, -0.231, 0.111], [-0.231, 10.888, -0.115], [0.111, -0.115, 10.634]], "positions_angstrom": {"N1": [6.14, 2.13, 5.63], "N2": [4.15, 8.65, 9.41], "N3": [0.0, 9.87, 6.11], "N4": [9.1, 1.1, 1.69], "N5": [2.66, 4.14, 2.03], "N6": [0.7, 3.73, 5.88], "N7": [0.6, 5.98, 2.21], "N8": [2.1, 9.37, 7.78], "N9": [10.3, 8.04, 4.06], "N10": [5.44, 8.87, 4.57], "N11": [0.12, 5.37, 7.87], "N12": [2.52, 6.54, 8.42], "N13": [10.25, 6.74, 10.46], "N14": [2.95, 8.1, 3.12], "N15": [2.86, 10.4, 5.28], "N16": [4.92, 2.4, 8.09], "N17": [0.61, 7.28, 6.35], "N18": [9.26, -0.08, 9.71], "N19": [9.66, 2.34, 9.97], "N20": [4.09, 3.38, 10.2], "N21": [3.01, 10.22, 1.38], "N22": [3.93, 6.18, 0.25], "N23": [1.98, 7.76, 0.43], "N24": [7.97, 9.68, 3.12], "N25": [8.22, 8.2, 5.68], "N26": [0.35, 0.19, 3.72], "N27": [6.12, 10.61, 1.55], "N28": [1.26, 1.12, 6.49], "N29": [5.15, 4.62, 6.05], "N30": [10.47, 2.83, 3.38], "N31": [7.03, 5.16, 3.85], "N32": [1.1, 1.26, 0.99], "N33": [8.49, 5.02, 9.68], "N34": [3.44, 2.35, 5.84], "N35": [2.41, 1.85, 3.49], "N36": [1.78, 5.57, 4.56], "N37": [8.13, 8.81, 0.47], "N38": [6.83, 9.54, 8.66], "N39": [6.42, 5.4, 0.99], "N40": [5.69, 7.95, 1.97], "N41": [5.95, 7.3, 7.39], "N42": [8.55, 3.98, 1.61], "N43": [3.24, 7.78, 5.89], "N44": [8.38, 3.35, 5.62], "N45": [6.32, 7.19, 10.03], "N46": [8.67, 6.76, 2.26], "N47": [4.72, 10.14, 7.23], "N48": [7.15, 2.58, 10.06], "N49": [4.84, 0.74, 3.73], "N50": [4.03, 1.66, 1.36], "N51": [7.44, 1.88, 3.26], "N52": [3.21, 0.65, 9.47], "N53": [7.64, 5.71, 6.67], "N54": [7.04, 10.66, 5.75], "N55": [5.97, 4.81, 8.76], "N56": [2.23, 3.36, 8.13], "N57": [9.67, 5.49, 4.77], "N58": [7.55, 1.21, 7.78], "N59": [4.93, 3.42, 3.47], "N60": [4.44, 6.27, 3.86], "N61": [1.66, 4.91, 10.36], "N62": [8.75, 7.65, 8.43], "N63": [0.15, 9.09, 1.59], "N64": [9.34, 1.27, 5.51], "Si65": [6.0, 5.54, 7.22], "Si66": [1.6, 10.38, 6.49], "Si67": [8.34, 9.19, 9.41], "Si68": [9.95, 9.41, 3.14], "Si69": [3.11, 4.68, 0.42], "Si70": [2.07, 8.8, 1.75], "Si71": [3.39, 1.04, 4.69], "Si72": [2.76, 0.76, 0.57], "Si73": [5.68, 3.25, 9.38], "Si74": [6.94, 5.61, 9.91], "Si75": [6.44, 10.62, 7.35], "Si76": [1.4, 4.75, 3.05], "Si77": [4.68, 0.23, 2.08], "Si78": [8.56, 3.54, 10.53], "Si79": [7.62, 5.35, 2.2], "Si80": [7.73, 0.42, 2.46], "Si81": [8.31, 1.43, 9.26], "Si82": [0.03, 0.45, 5.46], "Si83": [3.52, 10.02, 8.53], "Si84": [10.05, 1.04, 0.24], "Si85": [0.92, 6.4, 0.55], "Si86": [4.72, 7.88, 3.34], "Si87": [3.43, 2.38, 8.95], "Si88": [5.4, 6.75, 0.8], "Si89": [5.9, 2.08, 3.99], "Si90": [7.67, 7.37, 7.05], "Si91": [4.92, 2.91, 6.47], "Si92": [7.75, 1.63, 6.09], "Si93": [3.21, 7.25, 9.87], "Si94": [9.61, 6.15, 8.97], "Si95": [9.91, 2.84, 5.18], "Si96": [3.59, 2.8, 2.58], "Si97": [9.41, 7.81, 1.01], "Si98": [4.15, 9.3, 5.74], "Si99": [8.1, 4.95, 5.23], "Si100": [0.47, 5.53, 5.91], "Si101": [5.34, 4.91, 4.3], "Si102": [8.87, 2.61, 2.54], "Si103": [2.08, 7.7, 7.17], "Si104": [0.91, 1.52, 2.78], "Si105": [9.96, 6.51, 3.39], "Si106": [2.89, 6.87, 4.43], "Si107": [6.92, 9.07, 1.65], "Si108": [1.61, 4.97, 8.63], "Si109": [10.02, 8.13, 5.72], "Si110": [5.72, 8.21, 8.82], "Si111": [1.89, 2.71, 6.55], "Ta112": [7.14, 9.31, 4.81]}}, "gap_in_hse06_ev": 4.1, "gap_in_r2scan_ev": 3.12, "levels": [{"charges": "+1/0", "above_valence_edge_in_hse06_ev": 2.77, "below_conduction_edge_in_hse06_ev": 1.33, "above_valence_edge_in_r2scan_ev": 2.11}, {"charges": "0/−1", "above_valence_edge_in_hse06_ev": 2.4, "below_conduction_edge_in_hse06_ev": 1.71, "above_valence_edge_in_r2scan_ev": 1.83}, {"charges": "+1/−1", "above_valence_edge_in_hse06_ev": 2.59, "below_conduction_edge_in_hse06_ev": 1.52, "above_valence_edge_in_r2scan_ev": 1.97}], "vertical_levels": [{"from_charge": "+1", "to_charge": "0", "above_valence_edge_in_hse06_ev": 3.42, "below_conduction_edge_in_hse06_ev": 0.68}, {"from_charge": "0", "to_charge": "+1", "above_valence_edge_in_hse06_ev": 1.28, "below_conduction_edge_in_hse06_ev": 2.82}, {"from_charge": "0", "to_charge": "−1", "above_valence_edge_in_hse06_ev": 3.75, "below_conduction_edge_in_hse06_ev": 0.35}, {"from_charge": "−1", "to_charge": "0", "above_valence_edge_in_hse06_ev": 1.27, "below_conduction_edge_in_hse06_ev": 2.83}], "u_by_charge_in_hse06_ev": {"0": -0.37}, "states_in_hse06": [{"charge": "+1", "unpaired_electrons": 0, "lowest_of_the_charges_tried_at_fermi_levels": "below 2.59 eV", "formation_energy_in_r2scan_ev": -0.8, "correction_included_in_hse06_ev": 0.38, "bonds_of_the_added_Ta": "N at 1.75, N at 1.95, N at 1.96, N at 2.08 Å", "unpaired_electrons_tried_in_either_method": [0], "starts": {"HSE06": 1, "r²SCAN": 8}, "largest_force_ev_per_angstrom": 0.016, "relaxed_positions_of_atoms_that_moved_over_0.15_angstrom": {"N10": [5.22, 8.86, 4.53], "N24": [8.06, 9.76, 2.91], "N25": [8.34, 7.99, 5.76], "N54": [6.98, 10.44, 5.8], "Si92": [7.79, 1.9, 6.17], "Ta112": [7.16, 9.1, 4.67]}}, {"charge": "0", "unpaired_electrons": 1, "carriers": "on or beside the defect", "formation_energy_in_r2scan_ev": 1.3, "bonds_of_the_added_Ta": "N at 1.82, N at 1.97, N at 1.99, N at 2.08 Å", "atoms_with_most_spin": [{"atom": "Ta112", "spin": 0.3}, {"atom": "Si107", "spin": 0.25, "from_the_added_atom_angstrom": 2.8, "bonds": "N at 1.74, N at 1.75, N at 1.76, N at 2.03 Å"}, {"atom": "N24", "spin": 0.13, "from_the_added_atom_angstrom": 2.1, "bonds": "Si at 1.77, Si at 1.82, Si at 2.03, Ta at 2.08 Å"}], "other_minima": [{"uncorrected_energy_over_this_in_hse06_ev": -0.14, "unpaired_electrons": 1, "carriers": "some trapped elsewhere in the film"}], "unpaired_electrons_tried_in_either_method": [1], "starts": {"HSE06": 2, "r²SCAN": 11}, "largest_force_ev_per_angstrom": 0.05, "relaxed_positions_of_atoms_that_moved_over_0.15_angstrom": {"N10": [5.22, 8.85, 4.52], "N24": [8.28, 9.89, 3.0], "N25": [8.34, 8.05, 5.77], "N40": [5.49, 8.02, 1.85], "Si86": [4.58, 7.87, 3.26], "Si92": [7.79, 1.79, 6.12], "Ta112": [7.18, 9.15, 4.61]}}, {"charge": "−1", "unpaired_electrons": 0, "carriers": "on or beside the defect", "lowest_of_the_charges_tried_at_fermi_levels": "above 2.59 eV", "formation_energy_in_r2scan_ev": 3.13, "correction_included_in_hse06_ev": 0.02, "bonds_of_the_added_Ta": "N at 1.90, N at 1.99, N at 2.00, N at 2.02, Si at 2.67 Å", "other_minima": [{"uncorrected_energy_over_this_in_hse06_ev": 0.55, "unpaired_electrons": 2, "carriers": "some trapped elsewhere in the film"}], "unpaired_electrons_tried_in_either_method": [0, 2], "starts": {"HSE06": 2, "r²SCAN": 16}, "largest_force_ev_per_angstrom": 0.02, "relaxed_positions_of_atoms_that_moved_over_0.15_angstrom": {"N10": [5.21, 8.87, 4.48], "N14": [2.79, 8.07, 3.14], "N22": [3.91, 6.1, 0.12], "N24": [8.44, 10.05, 3.22], "N25": [8.34, 8.06, 5.77], "N26": [0.59, 0.24, 3.75], "N37": [8.03, 8.78, 0.59], "N40": [5.23, 8.08, 1.72], "Si67": [8.26, 9.17, 9.54], "Si68": [10.1, 9.52, 3.16], "Si86": [4.54, 7.89, 3.24], "Si107": [6.75, 8.93, 1.9], "Ta112": [7.22, 9.13, 4.51]}}]}